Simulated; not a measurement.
{"formula": "Cs2Li2CeS4", "space_group": "C2/m", "property": "electric field gradients and quadrupole couplings", "method": {"name": "r²SCAN+rVV10", "program": "dft", "known_error": "In our tests on 74 crystals, 83 quadrupole couplings of various elements lay typically 10% from the measured ones, and within 25% four times in five, though small ones can be far off."}, "notes": ["The gradients are for atoms at rest. Vzz is the tensor's principal value of largest size. A coupling is the size of eQVzz/h, for the isotope's tabulated quadrupole moment Q (Stone, IAEA, INDC(NDS)-0833, 2021). A site's number counts its element's sites in the structure's order.", "Spin–orbit coupling is left out, which can move the gradients at and beside Ce. In our tests it moved some heavy elements' by next to nothing, and Bi's in Bi₂Se₃ by over half.", "The remaining notes are on the crystal's structure and ground state.", "r²SCAN leaves the 4f electron of trivalent Ce at the Fermi level, which can make an insulator a metal. A partly filled 4f shell has several states in r²SCAN, and a calculation can end in one that is up to 0.1 eV per atom above the lowest.", "The gap in r²SCAN+rVV10 is typically 20 to 30% too narrow, by our tests."], "caution": "Some of these results are doubtful; see the notes after them.", "values": {"sites": {"Cs": {"Vzz_1e21_V_per_m2": -7.58, "asymmetry": 0.02, "isotope": "133Cs", "quadrupole_coupling_size_MHz": 0.629, "highest_NQR_line_MHz": 0.135}, "Li": {"Vzz_1e21_V_per_m2": -0.06, "asymmetry": 0.97, "Vzz_axis": "along b", "isotope": "7Li", "quadrupole_coupling_size_MHz": 0.058, "highest_NQR_line_MHz": 0.033}, "Ce": {"Vzz_1e21_V_per_m2": 10.2, "asymmetry": 0.19}, "S1": {"Vzz_1e21_V_per_m2": -0.84, "asymmetry": 0.42, "isotope": "33S", "quadrupole_coupling_size_MHz": 1.41, "highest_NQR_line_MHz": 0.724}, "S2": {"Vzz_1e21_V_per_m2": -0.76, "asymmetry": 0.03, "isotope": "33S", "quadrupole_coupling_size_MHz": 1.27, "highest_NQR_line_MHz": 0.634}}}, "structure": {"cell": {"a": 15.05, "b": 4.179, "c": 7.878, "beta": 108.66}, "sites": [["Cs", "4i", 0.1404, 0, 0.5626], ["Li", "4i", 0.3194, 0, 0.014], ["Ce", "2a", 0, 0, 0], ["S", "4i", 0.1897, 0, 0.145], ["S", "4i", 0.4818, 0, 0.2171]], "relaxed_in": "r²SCAN+rVV10", "starting_structure": "a calculated one from the Alexandria database"}, "ground_state": {"method": "r²SCAN+rVV10", "program": "dft", "energy_above_hull_meV_per_atom": 0, "magnetic_order": "none"}, "notes_on_the_results": {"notes": ["Where the asymmetry is near 1, Vzz's sign and axis say little.", "The remaining notes are on the crystal's structure and ground state.", "Its Ce comes out tetravalent, with no moment, which is doubtful in a compound without N, O, F or Cl: in our tests Ce was trivalent in all 30 such compounds that had a gap and a measured structure, though most of their formulas ask for that. So the real crystal, if it exists, may have moments on Ce, and then a narrower gap or none, whatever the method's usual error."]}, "run_times": {"this_property": ["r²SCAN+rVV10 single point with electric field gradients (9 atoms, 200 k-points): 11 s on 16 vCPUs (AMD EPYC)."]}}